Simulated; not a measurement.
{"material": "Mo on CdSe(0001)", "family": "semiconductors under one contact", "design": {"semiconductor": "CdSe", "face": "(0001)", "contact": "Mo"}, "name": "Mo on CdSe(0001)", "semiconductor": "CdSe", "semiconductor_face": "(0001)", "contact": "Mo", "contact_structure": "bcc", "contact_space_group": "Im-3m", "spin": "none, so any magnetic order is left out", "terminating_element": null, "segregated_element": null, "method": "Periodic cells of alternating semiconductor and contact, each with two interfaces and its own orientation of the contact, which takes the strain. The learned potential PET-MAD chose each cell's endings and arrangement. Our DFT code then relaxed all but the semiconductor's middle in r²SCAN (PAW, 480 eV). A barrier joins r²SCAN's Fermi level to the bulk's HSE06 band edges through the electrostatic potential in that middle, with spin–orbit coupling in the valence edge. It is the named face's, and the interface energy is the mean of that face's and the opposite one's. The interface energy is against the bulk semiconductor and the strained contact, whose strain energy is the learned potential's, at the chemical potentials given, which are in the middle of any range that is left free, and against the pure element for any added atoms. That with no reservoir has each cell at the potentials that favour it least, of those that the two crystals allow. A relaxation has settled once its forces are under 0.12 eV/Å and the next step promises under 0.03 eV, or once they are under 0.35 eV/Å and two steps have gained under 0.03 eV.", "check_against_measurements": {"summary": "The calculated electron barriers were compared with 84 published values, for cleanly laid metals and a few silicides on 16 semiconductors, and their difference between two semiconductors under one contact was 0.42 eV off (root mean square), or 0.38 eV without two partly finished cases. Diamond, SiC, GaN and ZnO were then set aside, as their barriers had been 0.6 to 1.2 eV off in separate checks of changing the contact, and on the other eleven it was 0.30 eV off, against 0.58 eV for predicting none, with barriers that were 0.16 eV too low on average, and nearly 0.4 eV on ZnS, ZnTe and CdTe. The difference between two contacts on one III–V crystal was worse than predicting none, and so was that between two nitrides or other such compounds on Si or Ge. On Ge, counting a later comparison, six of the seven contacts that were calculated under 0.35 eV measure 0.49 to 0.60. The ordered alloys, InAs, GaSb, AlSb, AlP, BP, BAs, BeTe, CdSe, the polar faces of CdS, compound contacts on any of these but Si and Ge, hole barriers, interface energies and the effect of changing the face are unchecked.", "properties": {"electron barrier": {"bar": "missed, with an error in a change of 0.42 eV, against a bar of 0.40 and 1.50 for predicting no change, once two partly finished cases are counted", "least_change_taken_as_resolved": "0.45 eV"}}, "failed": {"a barrier's change between two contacts on one III–V crystal": "an error in a change of 0.22 eV, against a bar of 0.40 and 0.17 for predicting no change", "a barrier's change between two nitrides or other such compounds on Si or Ge": "an error in a change of 0.36 eV, against a bar of 0.40 and 0.26 for predicting no change"}}, "notes": ["on this polar face the barrier is rough, as the potential's slope in the semiconductor's middle is followed in a straight line to the face", "every interface is clean and at 0 K; the search lets the outer 3 to 4 Å of each crystal mix, which for a reactive metal can take up most or all of the contact, as that may be only 11 Å thick", "the search is short and can miss the lowest arrangement, and the barriers have no image lowering or band bending", "the k-mesh is shifted to leave out the zone's centre, so states at a band's very edge aren't sampled; a negative barrier means that the Fermi level lies in the band, and its size is rough", "VASP supplied the band edges' small steps from the k-mesh to the true extrema, and the spin–orbit shift", "the search could add or remove outer atoms, so the element that meets the contact needn't be the one that usually ends this face"], "caution": "Some of these results are doubtful; see the notes after them.", "electron_barrier_eV": -0.56, "hole_barrier_eV": 1.97, "hse06_band_gap_eV": 1.41, "interface_energy_J_per_m2": 1.17, "interface_energy_with_no_reservoir_J_per_m2": 1.66, "values_are": "means over the cells", "cells_without_a_result": 0, "barrier_standard_error_eV": 0.12, "barrier_standard_error_is": "from these cells' scatter", "chemical_potentials_against_the_elements_eV": {"Cd": -0.76, "Se": -0.76, "Mo": 0.0}, "cells": [{"contact_face": "(110)", "contact_strains_percent": [2.4, -2.5], "area_angstrom2": 98.1, "formula": "Cd41Mo84Se49", "electron_barrier_eV": -0.71, "hole_barrier_eV": 2.13, "interface_energy_J_per_m2": 1.16, "rough_electron_barrier_at_the_opposite_face_eV": 0.05, "depth_of_the_deepest_atom_whose_bonding_differs_from_the_bulks_angstrom": 3.4, "k_mesh": [4, 2, 1], "largest_force_eV_per_angstrom": 0.073, "relaxation_settled": true, "thickest_mixed_layer_angstrom": 0.0, "contact_atoms": 84, "contact_atoms_over_3.6_angstrom_from_the_semiconductors": 56, "structure_from_the_learned_potential": {"lattice_angstrom": [[-8.692, 0.0, 0.0], [2.173, -11.292, 0.0], [-2.037, -3.883, 39.358]], "species": ["Mo", "Mo", "Mo", "Mo", "Mo", "Mo", "Mo", "Mo", "Mo", "Mo", "Mo", "Mo", "Mo", "Mo", "Mo", "Mo", "Mo", "Mo", "Mo", "Mo", "Mo", "Mo", "Mo", "Mo", "Mo", "Mo", "Mo", "Mo", "Se", "Se", "Se", "Se", "Se", "Se", "Cd", "Cd", "Cd", "Cd", "Cd", "Se", "Se", "Se", "Se", "Se", "Se", "Cd", "Cd", "Cd", "Cd", "Cd", "Cd", "Se", "Se", "Se", "Se", "Se", "Se", "Cd", "Cd", "Cd", "Cd", "Cd", "Cd", "Se", "Se", "Se", "Se", "Se", "Se", "Cd", "Cd", "Cd", "Cd", "Cd", "Cd", "Se", "Se", "Se", "Se", "Se", "Se", "Cd", "Cd", "Cd", "Cd", "Cd", "Cd", "Se", "Se", "Se", "Se", "Se", "Se", "Cd", "Cd", "Cd", "Cd", "Cd", "Cd", "Se", "Se", "Se", "Se", "Se", "Se", "Cd", "Cd", "Cd", "Cd", "Cd", "Cd", "Se", "Se", "Se", "Se", "Se", "Se", "Se", "Mo", "Mo", "Mo", "Mo", "Mo", "Mo", "Mo", "Mo", "Mo", "Mo", "Mo", "Mo", "Mo", "Mo", "Mo", "Mo", "Mo", "Mo", "Mo", "Mo", "Mo", "Mo", "Mo", "Mo", "Mo", "Mo", "Mo", "Mo", "Mo", "Mo", "Mo", "Mo", "Mo", "Mo", "Mo", "Mo", "Mo", "Mo", "Mo", "Mo", "Mo", "Mo", "Mo", "Mo", "Mo", "Mo", "Mo", "Mo", "Mo", "Mo", "Mo", "Mo", "Mo", "Mo", "Mo", "Mo"], "cartesian_positions_angstrom": [[-5.306, -9.526, -16.612], [-7.489, -1.486, -16.607], [-5.317, -6.272, -16.62], [-3.175, -4.693, -16.61], [-7.498, -4.732, -16.601], [1.218, -7.938, -16.597], [-5.332, -3.022, -16.571], [-3.143, -7.921, -16.549], [-0.986, -6.306, -16.546], [-0.98, -3.071, -16.529], [-0.967, -9.525, -16.517], [1.204, -11.152, -16.514], [-3.128, -11.143, -16.513], [-3.142, -1.443, -16.494], [-5.362, -7.914, -14.481], [-5.301, -4.616, -14.452], [-1.073, -4.706, -14.451], [-0.902, -7.921, -14.436], [-5.319, -11.141, -14.42], [-5.394, -1.45, -14.318], [-0.905, -1.466, -14.316], [-3.211, -3.106, -14.308], [-7.492, -3.182, -14.306], [1.213, -9.522, -14.268], [1.215, -6.3, -14.278], [-0.949, -11.152, -14.238], [-3.193, -6.32, -14.239], [-3.127, -9.526, -14.213], [-5.359, -6.252, -12.538], [-5.229, -9.474, -12.515], [-7.462, -1.45, -12.463], [0.361, -4.755, -12.362], [-2.513, -1.652, -12.336], [-2.321, -7.815, -12.338], [-5.396, -3.36, -11.85], [0.429, -7.778, -11.843], [-2.407, -4.656, -11.839], [-2.494, -10.942, -11.791], [0.976, -10.629, -11.621], [-6.321, -3.696, -9.37], [-2.162, -3.901, -9.319], [2.001, -11.273, -9.275], [-2.254, -11.22, -9.241], [0.107, -7.527, -9.26], [-4.331, -7.564, -9.431], [-6.374, -8.758, -8.362], [0.135, -4.986, -8.452], [-2.207, -8.639, -8.392], [-4.319, -5.2, -8.36], [-6.612, -1.228, -8.416], [-2.284, -1.351, -8.412], [-6.519, -8.782, -5.757], [0.0, -5.018, -5.757], [-2.173, -8.782, -5.757], [-4.346, -5.018, -5.757], [-6.519, -1.255, -5.757], [-2.173, -1.255, -5.757], [-4.346, -7.528, -4.877], [-6.519, -3.764, -4.877], [0.0, -7.528, -4.877], [-2.173, -3.764, -4.877], [-4.346, 0.0, -4.877], [0.0, 0.0, -4.877], [-4.346, -7.528, -2.212], [-6.519, -3.764, -2.212], [0.0, -7.528, -2.212], [-2.173, -3.764, -2.212], [-4.346, 0.0, -2.212], [0.0, 0.0, -2.212], [-6.519, -8.782, -1.332], [0.0, -5.018, -1.332], [-2.173, -8.782, -1.332], [-4.346, -5.018, -1.332], [-6.519, -1.255, -1.332], [-2.173, -1.255, -1.332], [-6.519, -8.782, 1.332], [0.0, -5.018, 1.332], [-2.173, -8.782, 1.332], [-4.346, -5.018, 1.332], [-6.519, -1.255, 1.332], [-2.173, -1.255, 1.332], [-4.346, -7.528, 2.212], [-6.519, -3.764, 2.212], [0.0, -7.528, 2.212], [-2.173, -3.764, 2.212], [-4.346, 0.0, 2.212], [0.0, 0.0, 2.212], [-4.346, -7.528, 4.877], [-6.519, -3.764, 4.877], [0.0, -7.528, 4.877], [-2.173, -3.764, 4.877], [-4.346, 0.0, 4.877], [0.0, 0.0, 4.877], [-6.519, -8.782, 5.757], [0.0, -5.018, 5.757], [-2.173, -8.782, 5.757], [-4.346, -5.018, 5.757], [-6.519, -1.255, 5.757], [-2.173, -1.255, 5.757], [-6.556, -8.785, 8.48], [0.105, -5.023, 8.428], [-2.223, -8.796, 8.49], [-4.242, -4.999, 8.428], [-6.536, -1.26, 8.417], [-2.236, -1.246, 8.458], [-6.551, -11.312, 9.193], [-6.426, -3.754, 9.227], [-2.061, -3.757, 9.215], [-4.384, -7.493, 9.234], [-0.047, -7.531, 9.264], [-4.394, -0.005, 9.348], [0.062, -0.554, 11.855], [-1.541, -3.702, 11.889], [-5.852, -3.792, 11.898], [-0.33, -10.124, 11.903], [-4.741, -7.176, 11.929], [-0.341, -6.93, 11.932], [-5.193, -0.443, 12.036], [-0.903, -2.027, 13.712], [1.422, -10.221, 13.737], [-3.091, -0.504, 13.763], [-5.204, -5.393, 13.775], [-0.863, -5.305, 13.803], [-0.868, -8.584, 13.817], [-2.977, -6.958, 13.837], [-7.319, -6.99, 13.843], [-5.187, -2.23, 13.849], [-3.089, -3.737, 13.876], [-7.432, -3.76, 13.887], [-7.236, -0.511, 13.886], [-5.155, -8.639, 13.926], [-3.023, -10.074, 13.941], [-7.361, -5.352, 16.004], [-0.839, -0.492, 15.999], [-3.023, -5.354, 16.021], [-7.381, -2.145, 16.023], [1.326, -8.556, 16.024], [-3.01, -2.155, 16.029], [-0.804, -10.228, 16.02], [-0.877, -3.717, 16.064], [-5.167, -7.001, 16.064], [-0.818, -6.956, 16.076], [-5.153, -0.483, 16.068], [-2.981, -8.52, 16.089], [-5.184, -10.229, 16.086], [-5.214, -3.755, 16.098], [1.345, -6.962, 18.303], [-3.012, -6.96, 18.313], [-0.827, -8.575, 18.298], [1.332, -10.196, 18.288], [-5.187, -8.577, 18.299], [-2.996, -10.191, 18.306], [-3.002, -0.514, 18.291], [-0.839, -2.13, 18.291], [-7.356, -0.518, 18.293], [-5.187, -2.126, 18.299], [-3.016, -3.734, 18.312], [-0.836, -5.348, 18.286], [-7.366, -3.736, 18.318], [-5.191, -5.344, 18.297], [1.332, -8.572, 20.524], [-3.013, -8.575, 20.534], [-0.844, -10.189, 20.539], [-0.827, -0.516, 20.529], [-5.176, -10.195, 20.537], [-5.186, -0.521, 20.556], [-3.017, -2.126, 20.544], [-0.84, -3.736, 20.559], [-7.344, -2.134, 20.55], [-5.177, -3.738, 20.574], [-3.024, -5.346, 20.55], [-0.843, -6.957, 20.545], [-7.343, -5.346, 20.556], [-5.181, -6.963, 20.562]]}, "structure_relaxed_in_r2scan": {"lattice_angstrom": [[-8.692, 0.0, 0.0], [2.173, -11.292, 0.0], [-2.015, -3.884, 39.36]], "species": ["Mo", "Mo", "Mo", "Mo", "Mo", "Mo", "Mo", "Mo", "Mo", "Mo", "Mo", "Mo", "Mo", "Mo", "Mo", "Mo", "Mo", "Mo", "Mo", "Mo", "Mo", "Mo", "Mo", "Mo", "Mo", "Mo", "Mo", "Mo", "Se", "Se", "Se", "Se", "Se", "Se", "Cd", "Cd", "Cd", "Cd", "Cd", "Se", "Se", "Se", "Se", "Se", "Se", "Cd", "Cd", "Cd", "Cd", "Cd", "Cd", "Se", "Se", "Se", "Se", "Se", "Se", "Cd", "Cd", "Cd", "Cd", "Cd", "Cd", "Se", "Se", "Se", "Se", "Se", "Se", "Cd", "Cd", "Cd", "Cd", "Cd", "Cd", "Se", "Se", "Se", "Se", "Se", "Se", "Cd", "Cd", "Cd", "Cd", "Cd", "Cd", "Se", "Se", "Se", "Se", "Se", "Se", "Cd", "Cd", "Cd", "Cd", "Cd", "Cd", "Se", "Se", "Se", "Se", "Se", "Se", "Cd", "Cd", "Cd", "Cd", "Cd", "Cd", "Se", "Se", "Se", "Se", "Se", "Se", "Se", "Mo", "Mo", "Mo", "Mo", "Mo", "Mo", "Mo", "Mo", "Mo", "Mo", "Mo", "Mo", "Mo", "Mo", "Mo", "Mo", "Mo", "Mo", "Mo", "Mo", "Mo", "Mo", "Mo", "Mo", "Mo", "Mo", "Mo", "Mo", "Mo", "Mo", "Mo", "Mo", "Mo", "Mo", "Mo", "Mo", "Mo", "Mo", "Mo", "Mo", "Mo", "Mo", "Mo", "Mo", "Mo", "Mo", "Mo", "Mo", "Mo", "Mo", "Mo", "Mo", "Mo", "Mo", "Mo", "Mo"], "cartesian_positions_angstrom": [[-5.319, -9.533, -16.647], [-7.495, -1.498, -16.65], [-5.327, -6.267, -16.654], [-3.197, -4.689, -16.64], [-7.503, -4.731, -16.612], [1.231, -7.935, -16.617], [-5.337, -3.023, -16.59], [-3.16, -7.92, -16.557], [-0.996, -6.309, -16.55], [-0.987, -3.073, -16.534], [-0.985, -9.529, -16.549], [1.191, -11.148, -16.528], [-3.158, -11.144, -16.545], [-3.135, -1.449, -16.541], [-5.376, -7.929, -14.486], [-5.281, -4.639, -14.472], [-1.104, -4.712, -14.456], [-0.886, -7.915, -14.449], [-5.342, -11.139, -14.43], [-5.41, -1.468, -14.384], [-0.925, -1.464, -14.354], [-3.195, -3.084, -14.314], [-7.53, -3.172, -14.331], [1.187, -9.519, -14.296], [1.202, -6.272, -14.327], [-0.974, -11.188, -14.281], [-3.174, -6.344, -14.282], [-3.117, -9.502, -14.263], [-5.381, -6.264, -12.546], [-5.211, -9.482, -12.524], [-7.367, -1.448, -12.468], [0.36, -4.74, -12.401], [-2.524, -1.638, -12.31], [-2.312, -7.832, -12.362], [-5.345, -3.366, -11.884], [0.485, -7.805, -11.862], [-2.465, -4.642, -11.864], [-2.505, -10.933, -11.834], [0.985, -10.628, -11.658], [-6.323, -3.7, -9.374], [-2.17, -3.908, -9.309], [2.004, -11.298, -9.268], [-2.258, -11.218, -9.25], [0.12, -7.512, -9.256], [-4.33, -7.574, -9.399], [-6.389, -8.786, -8.386], [0.143, -4.969, -8.482], [-2.179, -8.639, -8.419], [-4.332, -5.193, -8.377], [-6.612, -1.233, -8.44], [-2.297, -1.356, -8.442], [-6.519, -8.782, -5.757], [0.0, -5.018, -5.757], [-2.173, -8.782, -5.757], [-4.346, -5.018, -5.757], [-6.519, -1.255, -5.757], [-2.173, -1.255, -5.757], [-4.346, -7.528, -4.877], [-6.519, -3.764, -4.877], [0.0, -7.528, -4.877], [-2.173, -3.764, -4.877], [-4.346, 0.0, -4.877], [0.0, 0.0, -4.877], [-4.346, -7.528, -2.212], [-6.519, -3.764, -2.212], [0.0, -7.528, -2.212], [-2.173, -3.764, -2.212], [-4.346, 0.0, -2.212], [0.0, 0.0, -2.212], [-6.519, -8.782, -1.332], [0.0, -5.018, -1.332], [-2.173, -8.782, -1.332], [-4.346, -5.018, -1.332], [-6.519, -1.255, -1.332], [-2.173, -1.255, -1.332], [-6.519, -8.782, 1.332], [0.0, -5.018, 1.332], [-2.173, -8.782, 1.332], [-4.346, -5.018, 1.332], [-6.519, -1.255, 1.332], [-2.173, -1.255, 1.332], [-4.346, -7.528, 2.212], [-6.519, -3.764, 2.212], [0.0, -7.528, 2.212], [-2.173, -3.764, 2.212], [-4.346, 0.0, 2.212], [0.0, 0.0, 2.212], [-4.346, -7.528, 4.877], [-6.519, -3.764, 4.877], [0.0, -7.528, 4.877], [-2.173, -3.764, 4.877], [-4.346, 0.0, 4.877], [0.0, 0.0, 4.877], [-6.519, -8.782, 5.757], [0.0, -5.018, 5.757], [-2.173, -8.782, 5.757], [-4.346, -5.018, 5.757], [-6.519, -1.255, 5.757], [-2.173, -1.255, 5.757], [-6.567, -8.807, 8.463], [0.067, -5.096, 8.42], [-2.242, -8.826, 8.472], [-4.288, -5.019, 8.407], [-6.557, -1.276, 8.402], [-2.254, -1.267, 8.435], [-6.577, -11.334, 9.227], [-6.493, -3.781, 9.233], [-2.097, -3.793, 9.213], [-4.391, -7.514, 9.267], [-0.057, -7.611, 9.373], [-4.406, -0.033, 9.381], [0.086, -0.581, 11.887], [-1.522, -3.658, 11.845], [-5.802, -3.752, 11.859], [-0.221, -10.082, 11.877], [-4.931, -7.14, 11.919], [-0.663, -6.931, 11.966], [-5.144, -0.389, 12.026], [-0.835, -2.077, 13.735], [1.461, -10.208, 13.774], [-3.065, -0.494, 13.778], [-5.166, -5.326, 13.771], [-0.819, -5.212, 13.799], [-0.873, -8.64, 13.822], [-2.971, -6.966, 13.793], [-7.366, -6.95, 13.823], [-5.16, -2.231, 13.825], [-3.037, -3.702, 13.864], [-7.384, -3.761, 13.871], [-7.188, -0.509, 13.899], [-5.178, -8.603, 13.929], [-3.031, -10.102, 13.99], [-7.348, -5.358, 15.979], [-0.813, -0.485, 16.005], [-2.994, -5.35, 15.98], [-7.339, -2.119, 16.009], [1.312, -8.539, 16.008], [-2.995, -2.13, 16.01], [-0.795, -10.228, 16.057], [-0.847, -3.699, 16.088], [-5.162, -6.989, 16.055], [-0.818, -6.946, 16.072], [-5.126, -0.492, 16.116], [-2.983, -8.509, 16.073], [-5.18, -10.217, 16.097], [-5.186, -3.755, 16.103], [1.358, -6.957, 18.288], [-3.005, -6.956, 18.297], [-0.82, -8.564, 18.27], [1.348, -10.188, 18.3], [-5.173, -8.572, 18.276], [-2.988, -10.181, 18.286], [-2.97, -0.506, 18.301], [-0.824, -2.123, 18.261], [-7.347, -0.51, 18.286], [-5.169, -2.123, 18.276], [-3.0, -3.735, 18.308], [-0.821, -5.343, 18.262], [-7.347, -3.741, 18.331], [-5.173, -5.34, 18.256], [1.338, -8.563, 20.496], [-3.003, -8.571, 20.522], [-0.844, -10.191, 20.542], [-0.803, -0.507, 20.535], [-5.15, -10.191, 20.534], [-5.168, -0.519, 20.542], [-3.005, -2.126, 20.527], [-0.83, -3.73, 20.563], [-7.327, -2.126, 20.517], [-5.164, -3.739, 20.57], [-3.002, -5.344, 20.512], [-0.825, -6.953, 20.537], [-7.321, -5.341, 20.529], [-5.164, -6.957, 20.558]]}}, {"contact_face": "(110)", "contact_strains_percent": [6.2, -2.5], "area_angstrom2": 65.4, "formula": "Cd27Mo54Se32", "electron_barrier_eV": -0.63, "hole_barrier_eV": 2.05, "interface_energy_J_per_m2": 1.08, "rough_electron_barrier_at_the_opposite_face_eV": 0.52, "depth_of_the_deepest_atom_whose_bonding_differs_from_the_bulks_angstrom": 3.4, "k_mesh": [4, 4, 1], "largest_force_eV_per_angstrom": 0.083, "relaxation_settled": true, "thickest_mixed_layer_angstrom": 0.0, "contact_atoms": 54, "contact_atoms_over_3.6_angstrom_from_the_semiconductors": 36, "structure_from_the_learned_potential": {"lattice_angstrom": [[0.0, 7.528, 0.0], [-8.692, 0.0, 0.0], [-1.78, -0.835, 39.023]], "species": ["Mo", "Mo", "Mo", "Mo", "Mo", "Mo", "Mo", "Mo", "Mo", "Mo", "Mo", "Mo", "Mo", "Mo", "Mo", "Mo", "Mo", "Mo", "Se", "Se", "Se", "Cd", "Cd", "Cd", "Se", "Se", "Se", "Se", "Cd", "Cd", "Cd", "Cd", "Se", "Se", "Se", "Se", "Cd", "Cd", "Cd", "Cd", "Se", "Se", "Se", "Se", "Cd", "Cd", "Cd", "Cd", "Se", "Se", "Se", "Se", "Cd", "Cd", "Cd", "Cd", "Se", "Se", "Se", "Se", "Cd", "Cd", "Cd", "Cd", "Se", "Se", "Se", "Se", "Cd", "Cd", "Cd", "Cd", "Se", "Se", "Se", "Se", "Se", "Mo", "Mo", "Mo", "Mo", "Mo", "Mo", "Mo", "Mo", "Mo", "Mo", "Mo", "Mo", "Mo", "Mo", "Mo", "Mo", "Mo", "Mo", "Mo", "Mo", "Mo", "Mo", "Mo", "Mo", "Mo", "Mo", "Mo", "Mo", "Mo", "Mo", "Mo", "Mo", "Mo", "Mo", "Mo", "Mo"], "cartesian_positions_angstrom": [[-2.923, 5.069, -16.44], [-6.808, 7.526, -16.433], [-1.028, 0.02, -16.418], [-7.755, 2.529, -16.404], [-5.825, 5.042, -16.397], [-1.963, 2.534, -16.402], [-3.863, 0.038, -16.391], [-4.896, 2.537, -16.381], [-0.03, 5.032, -16.379], [-3.822, 3.809, -14.322], [-5.803, 1.214, -14.332], [-1.03, 3.815, -14.315], [-7.812, 6.359, -14.321], [-0.011, 1.29, -14.308], [-4.86, 6.239, -14.283], [-2.946, 1.285, -14.26], [-1.977, 6.315, -14.164], [-6.728, 3.736, -14.045], [-4.738, 2.465, -12.393], [-6.391, 5.686, -12.342], [-8.441, 2.831, -12.33], [-0.428, 7.24, -11.836], [-3.609, 7.245, -11.802], [-2.201, 4.502, -11.798], [-4.327, 7.526, -9.308], [-2.21, 3.785, -9.299], [0.0, 7.529, -9.291], [-6.531, 3.748, -9.425], [-6.51, 6.15, -8.434], [-8.624, 2.577, -8.429], [-2.169, 6.287, -8.372], [-4.459, 2.558, -8.418], [-6.519, 6.273, -5.757], [-8.692, 2.509, -5.757], [-2.173, 6.273, -5.757], [-4.346, 2.509, -5.757], [-4.346, 0.0, -4.877], [-6.519, 3.764, -4.877], [0.0, 0.0, -4.877], [-2.173, 3.764, -4.877], [-4.346, 0.0, -2.212], [-6.519, 3.764, -2.212], [0.0, 0.0, -2.212], [-2.173, 3.764, -2.212], [-6.519, 6.273, -1.332], [-8.692, 2.509, -1.332], [-2.173, 6.273, -1.332], [-4.346, 2.509, -1.332], [-6.519, 6.273, 1.332], [-8.692, 2.509, 1.332], [-2.173, 6.273, 1.332], [-4.346, 2.509, 1.332], [-4.346, 0.0, 2.212], [-6.519, 3.764, 2.212], [0.0, 0.0, 2.212], [-2.173, 3.764, 2.212], [-4.346, 0.0, 4.877], [-6.519, 3.764, 4.877], [0.0, 0.0, 4.877], [-2.173, 3.764, 4.877], [-6.519, 6.273, 5.757], [-8.692, 2.509, 5.757], [-2.173, 6.273, 5.757], [-4.346, 2.509, 5.757], [-6.503, 6.261, 8.461], [-8.714, 2.518, 8.442], [-2.132, 6.253, 8.474], [-4.354, 2.501, 8.423], [-6.538, 3.744, 9.23], [-4.317, -0.0, 9.217], [-2.195, 3.744, 9.307], [-8.659, 0.012, 9.289], [-8.019, 0.751, 11.908], [-2.438, 2.687, 11.907], [-6.186, 3.602, 11.909], [-4.216, 7.335, 11.921], [-0.793, 5.429, 12.02], [-6.596, 1.766, 13.729], [-0.862, 1.711, 13.768], [-3.783, 1.641, 13.752], [-7.714, 4.295, 13.807], [-2.669, 6.642, 13.809], [-4.679, 4.194, 13.842], [-5.704, 6.73, 13.853], [-8.518, 6.785, 13.877], [-1.861, 4.162, 13.882], [-8.574, 2.947, 15.935], [-1.812, 0.454, 15.938], [-5.651, 2.991, 15.93], [-4.738, 0.408, 15.934], [-3.722, 5.487, 15.963], [-6.664, 5.442, 15.969], [-7.589, 0.486, 16.012], [-2.803, 2.919, 16.017], [-0.847, 5.465, 16.062], [-3.745, 1.703, 18.184], [-2.797, 6.73, 18.191], [-1.816, 4.205, 18.183], [-6.645, 1.697, 18.18], [-5.664, 6.718, 18.19], [-4.724, 4.208, 18.192], [-0.847, 1.702, 18.195], [-8.58, 6.724, 18.19], [-7.595, 4.202, 18.197], [-4.731, 0.451, 20.399], [-3.74, 5.464, 20.405], [-2.78, 2.951, 20.39], [-7.6, 0.447, 20.382], [-6.652, 5.458, 20.393], [-5.671, 2.959, 20.39], [-1.818, 0.452, 20.398], [-0.85, 5.464, 20.395], [-8.575, 2.949, 20.389]]}, "structure_relaxed_in_r2scan": {"lattice_angstrom": [[0.0, 7.528, 0.0], [-8.692, 0.0, 0.0], [-1.76, -0.857, 38.993]], "species": ["Mo", "Mo", "Mo", "Mo", "Mo", "Mo", "Mo", "Mo", "Mo", "Mo", "Mo", "Mo", "Mo", "Mo", "Mo", "Mo", "Mo", "Mo", "Se", "Se", "Se", "Cd", "Cd", "Cd", "Se", "Se", "Se", "Se", "Cd", "Cd", "Cd", "Cd", "Se", "Se", "Se", "Se", "Cd", "Cd", "Cd", "Cd", "Se", "Se", "Se", "Se", "Cd", "Cd", "Cd", "Cd", "Se", "Se", "Se", "Se", "Cd", "Cd", "Cd", "Cd", "Se", "Se", "Se", "Se", "Cd", "Cd", "Cd", "Cd", "Se", "Se", "Se", "Se", "Cd", "Cd", "Cd", "Cd", "Se", "Se", "Se", "Se", "Se", "Mo", "Mo", "Mo", "Mo", "Mo", "Mo", "Mo", "Mo", "Mo", "Mo", "Mo", "Mo", "Mo", "Mo", "Mo", "Mo", "Mo", "Mo", "Mo", "Mo", "Mo", "Mo", "Mo", "Mo", "Mo", "Mo", "Mo", "Mo", "Mo", "Mo", "Mo", "Mo", "Mo", "Mo", "Mo", "Mo"], "cartesian_positions_angstrom": [[-2.966, 5.088, -16.46], [-6.823, 7.559, -16.449], [-1.051, 0.021, -16.446], [-7.778, 2.535, -16.446], [-5.84, 5.075, -16.443], [-1.978, 2.568, -16.425], [-3.882, 0.066, -16.422], [-4.922, 2.557, -16.406], [-0.028, 5.052, -16.415], [-3.847, 3.842, -14.319], [-5.826, 1.303, -14.328], [-1.058, 3.818, -14.345], [-7.805, 6.401, -14.346], [-0.02, 1.313, -14.353], [-4.882, 6.257, -14.302], [-2.972, 1.291, -14.29], [-2.035, 6.341, -14.181], [-6.816, 3.824, -14.157], [-4.538, 2.364, -12.364], [-6.4, 5.667, -12.35], [-8.422, 2.833, -12.357], [-0.464, 7.233, -11.866], [-3.608, 7.209, -11.802], [-2.178, 4.52, -11.801], [-4.334, 7.493, -9.285], [-2.2, 3.768, -9.287], [-0.003, 7.518, -9.296], [-6.52, 3.724, -9.404], [-6.52, 6.135, -8.452], [-8.626, 2.559, -8.448], [-2.162, 6.271, -8.376], [-4.437, 2.529, -8.438], [-6.519, 6.273, -5.757], [-8.692, 2.509, -5.757], [-2.173, 6.273, -5.757], [-4.346, 2.509, -5.757], [-4.346, 0.0, -4.877], [-6.519, 3.764, -4.877], [0.0, 0.0, -4.877], [-2.173, 3.764, -4.877], [-4.346, 0.0, -2.212], [-6.519, 3.764, -2.212], [0.0, 0.0, -2.212], [-2.173, 3.764, -2.212], [-6.519, 6.273, -1.332], [-8.692, 2.509, -1.332], [-2.173, 6.273, -1.332], [-4.346, 2.509, -1.332], [-6.519, 6.273, 1.332], [-8.692, 2.509, 1.332], [-2.173, 6.273, 1.332], [-4.346, 2.509, 1.332], [-4.346, 0.0, 2.212], [-6.519, 3.764, 2.212], [0.0, 0.0, 2.212], [-2.173, 3.764, 2.212], [-4.346, 0.0, 4.877], [-6.519, 3.764, 4.877], [0.0, 0.0, 4.877], [-2.173, 3.764, 4.877], [-6.519, 6.273, 5.757], [-8.692, 2.509, 5.757], [-2.173, 6.273, 5.757], [-4.346, 2.509, 5.757], [-6.508, 6.265, 8.448], [-8.716, 2.505, 8.419], [-2.143, 6.253, 8.456], [-4.34, 2.524, 8.408], [-6.544, 3.737, 9.236], [-4.321, 0.02, 9.223], [-2.168, 3.753, 9.347], [-8.675, -0.009, 9.319], [-8.071, 0.778, 11.887], [-2.43, 2.682, 11.894], [-6.167, 3.574, 11.908], [-4.256, 7.386, 11.92], [-0.785, 5.423, 12.037], [-6.661, 1.734, 13.759], [-0.875, 1.711, 13.776], [-3.732, 1.658, 13.8], [-7.68, 4.317, 13.812], [-2.708, 6.626, 13.813], [-4.714, 4.179, 13.893], [-5.657, 6.731, 13.918], [-8.512, 6.811, 13.887], [-1.879, 4.139, 13.896], [-8.57, 2.956, 15.942], [-1.827, 0.446, 15.946], [-5.661, 2.984, 15.964], [-4.734, 0.412, 15.976], [-3.72, 5.466, 15.984], [-6.67, 5.458, 15.988], [-7.594, 0.485, 16.036], [-2.8, 2.923, 16.052], [-0.848, 5.469, 16.063], [-3.744, 1.706, 18.172], [-2.801, 6.723, 18.183], [-1.804, 4.199, 18.174], [-6.651, 1.688, 18.172], [-5.662, 6.714, 18.191], [-4.736, 4.206, 18.188], [-0.844, 1.7, 18.189], [-8.593, 6.721, 18.179], [-7.599, 4.207, 18.185], [-4.737, 0.446, 20.379], [-3.73, 5.464, 20.373], [-2.791, 2.947, 20.364], [-7.599, 0.443, 20.362], [-6.664, 5.46, 20.364], [-5.659, 2.963, 20.363], [-1.822, 0.443, 20.364], [-0.853, 5.454, 20.366], [-8.572, 2.944, 20.354]]}}, {"contact_face": "(100)", "contact_strains_percent": [1.4, -2.5], "area_angstrom2": 98.1, "formula": "Cd41Mo80Se49", "electron_barrier_eV": -0.33, "hole_barrier_eV": 1.74, "interface_energy_J_per_m2": 1.26, "rough_electron_barrier_at_the_opposite_face_eV": 0.54, "depth_of_the_deepest_atom_whose_bonding_differs_from_the_bulks_angstrom": 3.4, "k_mesh": [4, 2, 1], "largest_force_eV_per_angstrom": 0.08, "relaxation_settled": true, "thickest_mixed_layer_angstrom": 0.0, "contact_atoms": 80, "contact_atoms_over_3.6_angstrom_from_the_semiconductors": 47, "structure_from_the_learned_potential": {"lattice_angstrom": [[-8.692, 0.0, 0.0], [2.173, -11.292, 0.0], [1.003, 0.378, 38.64]], "species": ["Mo", "Mo", "Mo", "Mo", "Mo", "Mo", "Mo", "Mo", "Mo", "Mo", "Mo", "Mo", "Mo", "Mo", "Mo", "Mo", "Mo", "Mo", "Mo", "Mo", "Mo", "Mo", "Mo", "Mo", "Mo", "Mo", "Mo", "Mo", "Mo", "Mo", "Se", "Se", "Se", "Se", "Se", "Se", "Cd", "Cd", "Cd", "Cd", "Cd", "Se", "Se", "Se", "Se", "Se", "Se", "Cd", "Cd", "Cd", "Cd", "Cd", "Cd", "Se", "Se", "Se", "Se", "Se", "Se", "Cd", "Cd", "Cd", "Cd", "Cd", "Cd", "Se", "Se", "Se", "Se", "Se", "Se", "Cd", "Cd", "Cd", "Cd", "Cd", "Cd", "Se", "Se", "Se", "Se", "Se", "Se", "Cd", "Cd", "Cd", "Cd", "Cd", "Cd", "Se", "Se", "Se", "Se", "Se", "Se", "Cd", "Cd", "Cd", "Cd", "Cd", "Cd", "Se", "Se", "Se", "Se", "Se", "Se", "Cd", "Cd", "Cd", "Cd", "Cd", "Cd", "Se", "Se", "Se", "Se", "Se", "Se", "Se", "Mo", "Mo", "Mo", "Mo", "Mo", "Mo", "Mo", "Mo", "Mo", "Mo", "Mo", "Mo", "Mo", "Mo", "Mo", "Mo", "Mo", "Mo", "Mo", "Mo", "Mo", "Mo", "Mo", "Mo", "Mo", "Mo", "Mo", "Mo", "Mo", "Mo", "Mo", "Mo", "Mo", "Mo", "Mo", "Mo", "Mo", "Mo", "Mo", "Mo", "Mo", "Mo", "Mo", "Mo", "Mo", "Mo", "Mo", "Mo", "Mo", "Mo"], "cartesian_positions_angstrom": [[1.148, -10.387, -17.286], [-3.16, -1.351, -17.274], [-1.004, -8.13, -17.279], [-1.011, -3.612, -17.264], [-5.378, -8.137, -17.27], [-5.336, -3.608, -17.254], [-3.194, -5.878, -17.261], [-7.521, -5.871, -17.262], [-7.533, -1.352, -17.247], [-3.172, -10.391, -17.247], [-3.207, -8.112, -15.681], [-5.357, -10.365, -15.66], [-7.526, -3.631, -15.651], [-5.341, -1.372, -15.649], [-5.367, -5.88, -15.66], [-1.001, -5.865, -15.645], [-3.152, -3.592, -15.651], [1.145, -8.144, -15.65], [-0.97, -1.329, -15.642], [-1.029, -10.406, -15.64], [1.098, -10.342, -14.177], [-1.103, -8.08, -14.184], [-3.075, -1.393, -14.149], [-0.974, -3.614, -14.127], [-5.324, -3.63, -14.14], [-5.394, -8.161, -14.116], [-7.434, -1.367, -14.123], [-3.231, -5.879, -14.12], [-7.514, -5.849, -14.116], [-3.244, -10.382, -14.111], [-7.503, -3.583, -12.742], [-5.158, -1.336, -12.724], [-3.198, -8.176, -12.702], [-5.476, -10.383, -12.718], [-1.02, -5.847, -12.718], [-4.331, -4.744, -12.113], [-1.026, -10.43, -11.996], [0.785, -8.216, -12.014], [-0.955, -0.961, -11.955], [-2.297, -3.273, -11.484], [-5.604, -6.891, -11.384], [-2.098, -11.183, -9.54], [-0.034, -0.12, -9.476], [0.07, -7.535, -9.435], [-6.494, -3.716, -9.455], [-4.427, -7.533, -9.12], [-2.148, -3.771, -8.962], [-6.59, -8.923, -8.403], [0.184, -4.993, -8.419], [-2.109, -8.768, -8.441], [-4.477, -4.96, -8.372], [-6.495, -1.282, -8.472], [-2.22, -1.159, -8.381], [-6.519, -8.782, -5.757], [0.0, -5.018, -5.757], [-2.173, -8.782, -5.757], [-4.346, -5.018, -5.757], [-6.519, -1.255, -5.757], [-2.173, -1.255, -5.757], [-4.346, -7.528, -4.877], [-6.519, -3.764, -4.877], [0.0, -7.528, -4.877], [-2.173, -3.764, -4.877], [-4.346, 0.0, -4.877], [0.0, 0.0, -4.877], [-4.346, -7.528, -2.212], [-6.519, -3.764, -2.212], [0.0, -7.528, -2.212], [-2.173, -3.764, -2.212], [-4.346, 0.0, -2.212], [0.0, 0.0, -2.212], [-6.519, -8.782, -1.332], [0.0, -5.018, -1.332], [-2.173, -8.782, -1.332], [-4.346, -5.018, -1.332], [-6.519, -1.255, -1.332], [-2.173, -1.255, -1.332], [-6.519, -8.782, 1.332], [0.0, -5.018, 1.332], [-2.173, -8.782, 1.332], [-4.346, -5.018, 1.332], [-6.519, -1.255, 1.332], [-2.173, -1.255, 1.332], [-4.346, -7.528, 2.212], [-6.519, -3.764, 2.212], [0.0, -7.528, 2.212], [-2.173, -3.764, 2.212], [-4.346, 0.0, 2.212], [0.0, 0.0, 2.212], [-4.346, -7.528, 4.877], [-6.519, -3.764, 4.877], [0.0, -7.528, 4.877], [-2.173, -3.764, 4.877], [-4.346, 0.0, 4.877], [0.0, 0.0, 4.877], [-6.519, -8.782, 5.757], [0.0, -5.018, 5.757], [-2.173, -8.782, 5.757], [-4.346, -5.018, 5.757], [-6.519, -1.255, 5.757], [-2.173, -1.255, 5.757], [-6.531, -8.823, 8.391], [0.008, -5.034, 8.458], [-2.161, -8.756, 8.412], [-4.37, -5.067, 8.458], [-6.509, -1.176, 8.486], [-2.191, -1.35, 8.519], [-6.517, -3.704, 9.034], [-4.373, -7.598, 9.244], [0.029, -7.556, 9.243], [-2.192, -3.859, 9.378], [-0.057, -0.031, 9.316], [-4.293, 0.031, 9.312], [-2.176, -5.384, 11.792], [-6.532, -10.528, 11.89], [-2.168, -10.463, 11.893], [-4.494, -7.683, 11.957], [0.147, -7.672, 11.959], [0.157, -3.12, 12.058], [-4.497, -3.108, 12.065], [-2.173, -7.592, 13.361], [-4.228, -5.484, 13.411], [-0.121, -5.476, 13.41], [-2.172, -3.388, 13.442], [-4.333, -9.852, 13.453], [-0.015, -9.849, 13.449], [-6.52, -7.718, 13.551], [-4.333, -1.009, 13.578], [-0.021, -1.029, 13.587], [-6.52, -3.27, 13.619], [-6.52, -5.51, 14.972], [-2.181, -9.997, 14.992], [-2.173, -0.971, 15.005], [-6.522, -1.001, 15.01], [-6.516, -9.979, 15.009], [-2.174, -5.511, 15.014], [-0.024, -7.754, 15.037], [-4.326, -7.753, 15.037], [-4.326, -3.258, 15.073], [-0.021, -3.26, 15.08], [-2.176, -7.777, 16.584], [-4.35, -10.017, 16.602], [-0.004, -10.017, 16.598], [0.013, -5.484, 16.615], [-4.367, -5.483, 16.611], [-2.176, -3.224, 16.619], [-6.524, -7.76, 16.626], [-4.348, -0.977, 16.651], [-0.005, -0.976, 16.653], [-6.52, -3.234, 16.666], [-0.006, -7.75, 18.183], [0.001, -3.238, 18.204], [-2.176, -5.5, 18.187], [-4.349, -7.754, 18.185], [-6.522, -10.017, 18.172], [-2.178, -0.979, 18.19], [-4.35, -3.238, 18.205], [-6.523, -5.498, 18.183], [-2.177, -10.015, 18.174], [-6.518, -0.974, 18.192], [-0.006, -5.496, 19.817], [-0.003, -0.98, 19.823], [-2.174, -3.238, 19.811], [-4.35, -5.497, 19.799], [-6.526, -7.752, 19.807], [-0.006, -10.008, 19.806], [-4.345, -0.974, 19.826], [-6.52, -3.235, 19.827], [-2.181, -7.756, 19.798], [-4.351, -10.014, 19.811]]}, "structure_relaxed_in_r2scan": {"lattice_angstrom": [[-8.692, 0.0, 0.0], [2.173, -11.292, 0.0], [0.954, 0.374, 38.611]], "species": ["Mo", "Mo", "Mo", "Mo", "Mo", "Mo", "Mo", "Mo", "Mo", "Mo", "Mo", "Mo", "Mo", "Mo", "Mo", "Mo", "Mo", "Mo", "Mo", "Mo", "Mo", "Mo", "Mo", "Mo", "Mo", "Mo", "Mo", "Mo", "Mo", "Mo", "Se", "Se", "Se", "Se", "Se", "Se", "Cd", "Cd", "Cd", "Cd", "Cd", "Se", "Se", "Se", "Se", "Se", "Se", "Cd", "Cd", "Cd", "Cd", "Cd", "Cd", "Se", "Se", "Se", "Se", "Se", "Se", "Cd", "Cd", "Cd", "Cd", "Cd", "Cd", "Se", "Se", "Se", "Se", "Se", "Se", "Cd", "Cd", "Cd", "Cd", "Cd", "Cd", "Se", "Se", "Se", "Se", "Se", "Se", "Cd", "Cd", "Cd", "Cd", "Cd", "Cd", "Se", "Se", "Se", "Se", "Se", "Se", "Cd", "Cd", "Cd", "Cd", "Cd", "Cd", "Se", "Se", "Se", "Se", "Se", "Se", "Cd", "Cd", "Cd", "Cd", "Cd", "Cd", "Se", "Se", "Se", "Se", "Se", "Se", "Se", "Mo", "Mo", "Mo", "Mo", "Mo", "Mo", "Mo", "Mo", "Mo", "Mo", "Mo", "Mo", "Mo", "Mo", "Mo", "Mo", "Mo", "Mo", "Mo", "Mo", "Mo", "Mo", "Mo", "Mo", "Mo", "Mo", "Mo", "Mo", "Mo", "Mo", "Mo", "Mo", "Mo", "Mo", "Mo", "Mo", "Mo", "Mo", "Mo", "Mo", "Mo", "Mo", "Mo", "Mo", "Mo", "Mo", "Mo", "Mo", "Mo", "Mo"], "cartesian_positions_angstrom": [[1.151, -10.385, -17.309], [-3.172, -1.361, -17.312], [-1.018, -8.133, -17.302], [-1.013, -3.619, -17.285], [-5.377, -8.14, -17.299], [-5.346, -3.616, -17.286], [-3.201, -5.877, -17.283], [-7.533, -5.875, -17.283], [-7.539, -1.36, -17.28], [-3.182, -10.4, -17.301], [-3.214, -8.122, -15.71], [-5.374, -10.371, -15.67], [-7.524, -3.634, -15.64], [-5.336, -1.37, -15.648], [-5.377, -5.888, -15.7], [-1.016, -5.872, -15.618], [-3.157, -3.594, -15.696], [1.124, -8.15, -15.657], [-0.984, -1.326, -15.697], [-1.036, -10.419, -15.686], [1.089, -10.357, -14.242], [-1.128, -8.114, -14.217], [-3.068, -1.394, -14.226], [-1.011, -3.611, -14.162], [-5.344, -3.662, -14.184], [-5.33, -8.135, -14.17], [-7.426, -1.394, -14.168], [-3.242, -5.915, -14.143], [-7.516, -5.847, -14.163], [-3.288, -10.324, -14.177], [-7.511, -3.573, -12.748], [-5.148, -1.311, -12.766], [-3.191, -8.218, -12.607], [-5.493, -10.412, -12.741], [-1.041, -5.828, -12.743], [-4.364, -4.742, -12.121], [-1.012, -10.432, -12.06], [0.834, -8.199, -12.115], [-0.954, -1.038, -12.045], [-2.278, -3.334, -11.494], [-5.583, -6.91, -11.386], [-2.095, -11.2, -9.54], [-0.026, -0.112, -9.498], [0.056, -7.55, -9.452], [-6.489, -3.715, -9.425], [-4.429, -7.545, -9.087], [-2.129, -3.779, -8.951], [-6.609, -8.93, -8.414], [0.191, -5.035, -8.43], [-2.11, -8.778, -8.458], [-4.454, -4.965, -8.389], [-6.496, -1.262, -8.49], [-2.2, -1.153, -8.394], [-6.519, -8.782, -5.757], [0.0, -5.018, -5.757], [-2.173, -8.782, -5.757], [-4.346, -5.018, -5.757], [-6.519, -1.255, -5.757], [-2.173, -1.255, -5.757], [-4.346, -7.528, -4.877], [-6.519, -3.764, -4.877], [0.0, -7.528, -4.877], [-2.173, -3.764, -4.877], [-4.346, 0.0, -4.877], [0.0, 0.0, -4.877], [-4.346, -7.528, -2.212], [-6.519, -3.764, -2.212], [0.0, -7.528, -2.212], [-2.173, -3.764, -2.212], [-4.346, 0.0, -2.212], [0.0, 0.0, -2.212], [-6.519, -8.782, -1.332], [0.0, -5.018, -1.332], [-2.173, -8.782, -1.332], [-4.346, -5.018, -1.332], [-6.519, -1.255, -1.332], [-2.173, -1.255, -1.332], [-6.519, -8.782, 1.332], [0.0, -5.018, 1.332], [-2.173, -8.782, 1.332], [-4.346, -5.018, 1.332], [-6.519, -1.255, 1.332], [-2.173, -1.255, 1.332], [-4.346, -7.528, 2.212], [-6.519, -3.764, 2.212], [0.0, -7.528, 2.212], [-2.173, -3.764, 2.212], [-4.346, 0.0, 2.212], [0.0, 0.0, 2.212], [-4.346, -7.528, 4.877], [-6.519, -3.764, 4.877], [0.0, -7.528, 4.877], [-2.173, -3.764, 4.877], [-4.346, 0.0, 4.877], [0.0, 0.0, 4.877], [-6.519, -8.782, 5.757], [0.0, -5.018, 5.757], [-2.173, -8.782, 5.757], [-4.346, -5.018, 5.757], [-6.519, -1.255, 5.757], [-2.173, -1.255, 5.757], [-6.529, -8.831, 8.368], [0.19, -4.912, 8.467], [-2.119, -8.723, 8.414], [-4.317, -5.07, 8.402], [-6.484, -1.18, 8.446], [-2.239, -1.369, 8.489], [-6.308, -3.628, 9.409], [-4.369, -7.587, 9.216], [0.072, -7.444, 9.18], [-2.114, -3.909, 9.328], [-0.063, -0.085, 9.217], [-4.314, 0.069, 9.305], [-2.23, -5.413, 11.753], [-6.595, -10.655, 11.764], [-2.23, -10.452, 11.985], [-4.616, -7.682, 11.932], [0.168, -7.671, 11.895], [0.101, -3.116, 12.082], [-4.722, -3.147, 11.8], [-2.198, -7.619, 13.367], [-4.245, -5.473, 13.423], [-0.252, -5.546, 13.447], [-2.297, -3.436, 13.455], [-4.483, -9.872, 13.465], [0.017, -9.816, 13.447], [-6.587, -7.689, 13.609], [-4.384, -1.139, 13.58], [-0.068, -1.006, 13.604], [-6.522, -3.28, 13.643], [-6.582, -5.51, 15.006], [-2.23, -10.035, 14.884], [-2.23, -0.994, 14.99], [-6.576, -1.001, 15.009], [-6.582, -9.983, 15.04], [-2.235, -5.522, 15.04], [-0.082, -7.753, 15.032], [-4.387, -7.76, 15.012], [-4.383, -3.284, 15.086], [-0.074, -3.272, 14.996], [-2.233, -7.789, 16.6], [-4.405, -10.03, 16.605], [-0.055, -10.03, 16.604], [-0.056, -5.494, 16.639], [-4.405, -5.502, 16.626], [-2.23, -3.231, 16.629], [-6.577, -7.762, 16.643], [-4.409, -0.974, 16.639], [-0.055, -0.99, 16.635], [-6.58, -3.242, 16.662], [-0.065, -7.76, 18.144], [-0.051, -3.252, 18.151], [-2.229, -5.51, 18.158], [-4.398, -7.764, 18.143], [-6.579, -10.017, 18.152], [-2.235, -0.988, 18.138], [-4.407, -3.258, 18.177], [-6.579, -5.513, 18.155], [-2.232, -10.021, 18.113], [-6.574, -0.988, 18.146], [-0.062, -5.504, 19.818], [-0.054, -0.987, 19.782], [-2.228, -3.241, 19.776], [-4.401, -5.504, 19.771], [-6.579, -7.764, 19.793], [-0.06, -10.02, 19.774], [-4.399, -0.991, 19.812], [-6.578, -3.25, 19.817], [-2.232, -7.761, 19.782], [-4.406, -10.016, 19.794]]}}], "notes_on_the_results": {"notes": ["in cells 1, 2 and 3 the two interfaces together are rich in the semiconductor's anions, as the search could choose among a face's endings and add atoms; a real contact with fewer to draw on could have another barrier", "at electron barriers under 0.16 eV the Fermi level is inside r²SCAN's own conduction band, whose electrons may hold the barrier up", "the search could add or remove atoms at the chemical potentials given, as if from a reservoir, and the interface energy includes what that gained; had the two crystals been their only source, with pure elements left over, the same cells would give 1.66 J/m², or less if those elements reacted in turn", "the calculated gap is 0.2 to 0.4 eV narrower than the measured one"]}, "run_times": ["structure search with the learned potential PET-MAD, 4 runs (113 to 179 atoms): 350 to 826 s each on 16 vCPUs (AMD EPYC, Intel Xeon).", "r²SCAN relaxation in our DFT code, 2 runs (170 to 174 atoms): 764 to 831 s each on 60 vCPUs (AMD EPYC).", "r²SCAN single point in our DFT code (174 atoms): 477 s on 60 vCPUs (Intel Xeon).", "r²SCAN relaxation in our DFT code (113 atoms): 437 s on 16 vCPUs (Intel Xeon).", "r²SCAN single point in our DFT code (113 atoms): 705 s on 16 vCPUs (Intel Xeon).", "r²SCAN single point in our DFT code (170 atoms): 187 s on 60 vCPUs (Intel Xeon)."]}